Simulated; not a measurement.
{"material": "amorphous Bi₅₃Pb₂₈Al₁₉ oxide", "nominal_atomic_percent": {"Al": 8.05, "Bi": 22.46, "O": 57.63, "Pb": 11.86}, "how_its_cells_were_made": "The learned potential PET-MAD-S 1.6 cooled 6 melts of about 98 atoms (starting temperature 4100 to 4500 K) at 90 to 99 K/ps, with its pressure corrected to DFT's, to 45% of their starting temperature, and then to 300 K in a few ps. VASP, in r²SCAN+rVV10 without spin, then relaxed each glass's atoms and volume at 0 K. Springs kept the hot anions from pairing. So fast a quench leaves more disorder than a real glass has, and the composition may really crystallise or unmix.", "cell": "Number 4 of 6. One cell's values scatter about the glass's.", "atoms_in_the_cell": {"Al": 8, "Bi": 22, "O": 57, "Pb": 12}, "structure": {"method": "A learned potential's quench, last relaxed in r²SCAN+rVV10 by our DFT code.", "cubic_cell_side_angstrom": 12.136, "positions_angstrom": {"Al": [[0.82, 8.89, 10.34], [10.57, 7.49, 8.93], [8.89, 8.3, 6.6], [7.24, 2.54, 4.94], [9.3, 4.06, 0.32], [2.22, 0.96, 8.33], [9.7, 9.17, 3.83], [10.26, 3.69, 4.91]], "Bi": [[3.54, 10.3, 8.92], [0.97, 1.69, 4.72], [9.79, 0.14, 3.45], [0.73, 10.42, 3.16], [3.46, 11.22, 5.33], [0.33, 10.3, 6.99], [5.81, 3.65, 9.13], [1.72, 4.96, 2.7], [11.94, 2.17, 1.38], [8.73, 5.67, 2.81], [7.37, 1.82, 1.84], [6.57, 10.44, 2.34], [6.91, 10.92, 5.91], [11.18, 1.89, 9.93], [2.23, 8.0, 0.66], [7.89, 6.21, 10.78], [4.14, 2.99, 6.23], [2.63, 7.39, 6.77], [3.48, 6.05, 9.92], [9.39, 4.29, 7.96], [0.89, 4.09, 7.85], [11.16, 6.59, 5.71]], "O": [[9.46, 2.13, 8.47], [4.74, 6.98, 11.48], [0.79, 2.02, 8.47], [0.89, 4.06, 0.88], [11.09, 2.3, 4.3], [11.03, 4.33, 6.45], [8.21, 11.34, 7.66], [1.69, 7.39, 10.85], [1.99, 11.82, 7.07], [4.12, 7.94, 8.17], [3.66, 9.77, 10.96], [3.74, 4.39, 3.25], [0.09, 11.17, 4.98], [4.55, 4.76, 7.86], [9.41, 8.63, 8.23], [6.85, 5.53, 9.1], [1.56, 3.37, 5.89], [0.39, 7.34, 1.44], [4.59, 4.29, 10.69], [6.19, 2.33, 6.32], [4.9, 11.02, 6.76], [5.46, 10.01, 4.1], [11.29, 8.51, 10.13], [5.8, 0.2, 2.24], [2.54, 12.13, 9.76], [0.58, 0.16, 2.37], [3.64, 1.26, 4.83], [10.2, 8.78, 5.47], [0.96, 9.85, 11.83], [8.0, 4.21, 11.28], [6.24, 3.08, 3.53], [3.59, 1.99, 7.97], [2.24, 9.24, 5.96], [8.56, 10.49, 3.99], [8.99, 0.43, 1.56], [5.62, 6.8, 2.72], [4.2, 7.02, 5.45], [4.91, 9.43, 1.38], [10.67, 3.24, 11.75], [11.72, 6.86, 7.77], [0.79, 1.51, 11.74], [8.91, 3.47, 1.93], [2.88, 5.85, 1.06], [7.96, 1.23, 3.94], [9.17, 6.55, 6.38], [7.28, 8.87, 6.3], [10.44, 5.12, 3.89], [1.58, 9.46, 8.86], [9.37, 7.74, 2.89], [1.79, 4.46, 10.24], [11.05, 11.62, 8.22], [10.9, 9.89, 2.72], [9.64, 6.15, 9.64], [8.63, 3.47, 5.47], [1.52, 2.73, 2.92], [11.25, 3.95, 9.16], [9.55, 5.78, 0.82]], "Pb": [[5.5, 5.28, 4.32], [4.12, 2.05, 2.78], [4.13, 8.3, 3.36], [9.4, 10.56, 9.4], [5.95, 6.9, 7.17], [9.68, 0.66, 6.85], [5.6, 9.02, 11.51], [5.07, 5.38, 0.97], [10.61, 8.25, 0.88], [2.61, 3.03, 11.69], [12.06, 5.38, 11.29], [2.29, 11.64, 12.0]]}}, "density": {"method": "The volume that VASP's r²SCAN+rVV10 gave after the learned potential's quench.", "known_error": "It was 4% from the measured density (root mean square) in 45 oxide glasses and dense films.", "g_per_cm3": 7.63}, "thermal_conductivity": {"method": "Calculated by the harmonic theory of Allen and Feldman, in r²SCAN+rVV10 without spin, by our plane-wave PAW DFT code. That relaxed the cell's atoms again at its volume, to 0.003 eV/Å, and found its force constants by perturbation theory, at 500 eV and Γ. They were interpolated to 4×4×4 wavevectors, with the long-ranged forces of the Born charges. A mode's diffusivity sums its couplings to the others by the heat flux, and we gave that sum's delta function a Gaussian's standard deviation of 0.81 meV, which is four spacings of the lower half of the modes. The modes have Bose–Einstein statistics, and the structure is frozen at every temperature. Anharmonicity, the long free paths of sound waves, any electrons' heat and a film's interfaces are left out.", "known_error": "It usually reads low, and it failed its check on films. For about 55 bulk oxide glasses at room temperature, it gave a median 0.8 of the measured value, and 0.65 to 1.1 for eight in ten. About a quarter of those were measured as diffusivities, which we multiplied by our own heat capacities. For 19 oxide and nitride films the median was 0.8 too, but that range was 0.5 to 1.6, and it predicted the changes between one laboratory's films no better than assuming none. In–Zn and In–Ga–Zn oxides read 0.45 to 0.75, and no oxide of Hf or Zr could be checked. Other temperatures are nearly unchecked, and the cold values can be much lower still, as Si₃N₄'s was at 100 K.", "at_300_k_w_per_m_k": 0.41, "along_x_y_and_z_at_300_k_w_per_m_k": [0.391, 0.421, 0.419], "by_temperature_w_per_m_k": {"100 K": 0.232, "150 K": 0.303, "200 K": 0.353, "250 K": 0.387, "300 K": 0.41, "400 K": 0.438, "500 K": 0.453, "600 K": 0.461}}, "dielectric_response": {"method": "Perturbation theory in r²SCAN+rVV10 by our DFT code, on a shifted 2×2×2 mesh, with the ions' part from the harmonic modes at Γ. One soft mode can dominate that part in a cell.", "known_error": "These weren't themselves checked against measurements. In 356 oxide cells both constants were a median 2% above those of a method in VASP, whose static constant erred by about 25% against measured oxides. That one was 1.6 to 1.8 times too high for five of nine films with much La or Zr, and only 0.4 to 0.6 of the four highest measured constants, those of Nb₂O₅, SrTa₂O₆, LaLuO₃ and a bismuth borate.", "electronic_dielectric_constant": 4.76, "static_dielectric_constant": 31.0, "mean_born_charges_e": {"Al": 2.78, "Bi": 3.74, "O": -2.42, "Pb": 2.82}}, "run_times": ["r²SCAN+rVV10 relaxation, perturbation theory with a field and Allen–Feldman sums in our DFT code (99 atoms): 1,174 s on 16 vCPUs (AMD EPYC)."]}